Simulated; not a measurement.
{"formula": "FrBiSe2", "space_group": "R-3m", "property": "refractive index and optical absorption", "method": {"name": "r²SCAN with spin–orbit coupling, by independent particles, with the shift that would give HSE06's gap without the coupling, and without excitons, local fields or phonons", "program": "dft", "known_error": "In our tests it missed 15 measured gaps of compounds of Tl, Pb or Bi by 0.4 eV on average, mostly too low, and eight refractive indices were 4% too high."}, "notes": ["Each transition is smeared by 0.1 eV, which limits how well an onset is placed.", "The remaining notes are on the crystal's structure and ground state.", "Rough estimates, from structures that learned potentials relaxed, put some other structures of this formula higher, and DFT didn't calculate them.", "Nearly all the compounds of Fr from which the hull is built are copies of like elements' compounds, so a missing competing phase is likelier than usual.", "Without spin–orbit coupling, the gap in r²SCAN+rVV10 of a compound of Pb, Bi or Po can be far wider than the real one, as it is in PbTe and Bi₂Te₃.", "With spin–orbit coupling a gap in r²SCAN+rVV10 is usually too narrow, so it needn't be nearer the real one than the gap without."], "values": {"refractive_index_at_long_wavelengths": 3.14, "electronic_permittivity": 9.83, "refractive_index_at_589_nm": 3.77, "refractive_index_at_589_nm_by_polarisation": {"across c": 3.95, "along c": 3.42}, "birefringence_at_long_wavelengths": 0.327, "birefringence_at_589_nm": 0.531, "abbe_number": null, "onset_of_direct_absorption_at_1_per_μm_eV": 1.48, "onset_above_band_gap_eV": 0.39, "onset_of_direct_absorption_at_10_per_μm_eV": 1.8, "direct_absorption_at_589_nm_per_μm": 18, "efficiency_of_an_ideal_solar_cell_0.5_μm_thick_by_direct_absorption_percent": 22.0}, "structure": {"cell": {"a": 4.316, "c": 25.538}, "sites": [["Fr", "3a", 0, 0, 0], ["Bi", "3b", 0, 0, 0.5], ["Se", "6c", 0, 0, 0.2301]], "relaxed_in": "r²SCAN+rVV10", "starting_structure": "a guess, made by putting other elements into another crystal's structure, with its cell estimated from like compounds, by learned potentials and a fit to DFT's volumes"}, "ground_state": {"method": "r²SCAN+rVV10", "program": "dft", "energy_above_hull_meV_per_atom": 0, "magnetic_order": "none"}, "notes_on_the_results": {"notes": ["Every transition is moved up by 0.29 eV, which without the coupling would make the least direct gap 1.94 eV, as in HSE06. The coupling narrows r²SCAN's least direct gap by 0.55 eV, to 1.10 eV, which the shift makes 1.39 eV. It narrows r²SCAN's band gap by 0.47 eV, and the same change turns the 1.56 eV in HSE06 into 1.09 eV.", "Some polarisation reaches 1 per μm at 1.45 eV, and at 1.62 eV all of them do, a spread of 0.17 eV. By axis, it is first reached at 1.45 eV across c and 1.62 eV along c.", "Up to 8 eV, the mean ε₂, smoothed by 0.1 eV, has peaks of 15 at 3.2 eV and 12 at 4.6 eV.", "Light of 589 nm lies above the direct gap, so the index there is the real part of a complex one, which we haven't tested and which can change fast with the wavelength. The mean index doesn't rise from 656 nm to 486, where it is 3.86 and 3.71, so it has no Abbe number.", "Sunlight (AM1.5G) offers 44.4 mA/cm² above the band gap of 1.09 eV, of which a film 500 nm thick on a mirror, with no reflection at its front, absorbs 30.3 by direct transitions. With only the radiative loss of a perfect absorber with that gap, a film's efficiency would be 22.0%. With so indirect a gap a real film also absorbs with a phonon's help, as silicon does, and could be far more efficient.", "Without the coupling, by the same functional and shift, absorption would reach 1 per μm at 2.15 eV, which is 0.59 eV above its band gap of 1.56 eV; the spread between polarisations would be 0.14 eV; at 589 nm the absorption would be 0.56 per μm and the index 3.56; a film's efficiency would be 14.4%."]}, "run_times": {"this_property": ["r²SCAN single point, 2 runs (4 atoms): 6 s (81 k-points) and 8 s (338 k-points) on 4 vCPUs.", "r²SCAN single point with band energies, 4 runs (4 atoms, 81 k-points): from 5 s (bands at 8 k-points) to 8 s (bands at 51 k-points) on 4 vCPUs, summing to 25 s.", "HSE06 single point with band energies (4 atoms, 128 k-points, bands at 3 k-points): 18 s on 16 vCPUs (Intel Xeon).", "r²SCAN+SOC single point with band energies (4 atoms, 81 k-points, with a search for the band edges over many further k-points): 1.8 min on 16 vCPUs (Intel Xeon).", "r²SCAN+SOC single point with independent-particle optics (4 atoms, 256 k-points, 16,384-point k-mesh for the optics, 50 empty bands): 14 min on 32 vCPUs (Intel Xeon).", "r²SCAN single point with independent-particle optics (4 atoms, 256 k-points, 16,384-point k-mesh for the optics, 25 empty bands): 1.9 min on 16 vCPUs (Intel Xeon).", "r²SCAN single point with independent-particle optics (4 atoms, 196 k-points, 25 empty bands, k·p interpolation between the k-points): 3.0 min on 4 vCPUs (Intel Xeon).", "Together these used 8.8 vCPU-hours."]}}